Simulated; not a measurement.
{"formula": "MgHfPdCu", "space_group": "F-43m", "property": "plasma frequency and Fermi velocity", "method": {"name": "r²SCAN", "program": "The DFT code and BoltzTraP2 26.3.1", "known_error": "In our tests on 28 metals, its plasma frequencies missed the measured ones by 13% in the median and were mostly too high, most of all in the magnets Fe and FeSn, at 1.7 and 2.6 times the measured."}, "notes": ["BoltzTraP2 interpolated the bands from 120 irreducible k-points. The sums over the Fermi surface are at 300 K, without spin–orbit coupling. The plasma frequency is Drude's, unscreened. All electrons are taken to have one mean free path λ, which isn't calculated. Correlations that make electrons heavier are left out."], "values": {"plasma_frequency_eV": 5.49, "rms_fermi_velocity_1e5_m_per_s": 5.75, "resistivity_times_mean_free_path_1e-16_ohm_m2": 9.77}, "structure": {"cell": {"a": 6.404}, "sites": [["Mg", "4a", 0, 0, 0], ["Hf", "4b", 0.5, 0.5, 0.5], ["Pd", "4c", 0.25, 0.25, 0.25], ["Cu", "4d", 0.75, 0.75, 0.75]], "relaxed_in": "r²SCAN", "starting_structure": "a calculated one from the Alexandria database"}, "ground_state": {"method": "r²SCAN", "program": "dft", "energy_above_hull_meV_per_atom": 45, "magnetic_order": "none"}, "notes_on_the_results": {"notes": ["On their own k-mesh, these sums have 0.57 states per eV and atom at the Fermi level."]}, "run_times": {"this_property": ["r²SCAN single point with band energies, 3 runs (4 atoms, 9×9×9 k-mesh): from 10 s (bands at 47 k-points) to 20 s (bands at 320 k-points) on 4 vCPUs (AMD EPYC), summing to 44 s.", "BoltzTraP2, band interpolation and Boltzmann transport, 2 runs (4 atoms, 3 bands): 7 s (47 irreducible k-points) and 8 s (120 irreducible k-points) on 4 vCPUs (AMD EPYC).", "Together these used 3.9 vCPU-minutes."]}}